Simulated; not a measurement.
{"film": "NiSi2", "face": "NiSi₂(111)", "precursor": "Ni(EtCp)2", "co_reactants": ["SiH2I2"], "abbreviations": {"EtCpH": "1-ethylcyclopentadiene, C7H10", "EtCp": "ethylcyclopentadienyl, C7H9"}, "about": "A calculated cycle of thermal atomic layer deposition (ALD), in growth on one face of the film itself, so it says nothing of nucleation on another material. Its values are calculated, and use a measurement only where they say so. The precursor and the process may never have been tried, and volatility wasn't calculated. * marks an adsorbed species, (g) a gas and (s) a solid. Formulas show which atoms are joined, and no multiple bonds.", "caveat": "In rev-vdW-DF2's tests of this slab with Cl, CO and an adatom, a finer k-mesh than the energies' moved an energy of adsorption by up to 0.02 eV (2.5%), a wider cell (where the site was the same) by 0.009 eV (1.1%), and more held layers by 0.01 eV (1.2%), where the percentages are of those energies' mean size.", "series": ["Thermal ALD on NiSi₂(111) with SiH2I2, in which the metal's precursor changes", "Thermal ALD on NiSi₂(111) from Ni(EtCp)2, in which the co-reactant changes", "Thermal ALD from Ni(EtCp)2 and SiH2I2, in which the film or its face changes"], "conditions": "Ni(EtCp)2 at 10 Pa for 2 s, then SiH2I2 at 100 Pa for 10 s, each followed by 5 s in vacuum.", "method": {"slab": "The slab was cut from the crystal at rev-vdW-DF2's lattice (a = 5.437 Å), and is 10.9 Å thick, with its lowest 50% of atoms held and Si outermost. In rev-vdW-DF2 it had the lowest surface energy of 18 endings of 9 low-index faces that aren't polar, each in its smallest cell, at chemical potentials midway between those of the film's equilibria with its two neighbouring solids.", "dft": "Plane-wave PAW DFT in our DFT code. Each adsorbed fragment and each step was calculated alone on a slab about 11 to 14 Å wide. Learned potentials proposed poses and paths, and rev-vdW-DF2 gave the structures and the adsorbates' harmonic vibrations. r²SCAN+rVV10, optB88-vdW and RPBE are single points on those. optB88-vdW is close kin to rev-vdW-DF2, so their agreement shows little. RPBE has no dispersion, and can leave a molecule unbound on those structures, which acts as a false barrier to its landing, so its kinetics means little for bulky precursors.", "network": "The steps were listed by rule: the loss of each ligand, the scissions of small fragments, chosen transfers of H and of ligands, and the ways to volatile products. A step outside that list may be faster. A metal complex or silane that any of our cycles doses is taken only in the pose in which it lands, even where a step makes it on the face. Some have a form that is lower by 0.2 to about 2 eV, so such a step can be far too slow. A larger ligand breaks down only by the one or two routes that a rough search with the learned potential PET-MAD found easiest, and takes H in one order. That choice matters: for one Ru precursor, adding other cycles' carbon fragments cut the growth 7 to 600 times, and the precursor's own deposition thousands of times.", "rates": "Harmonic transition-state theory, on the adsorbates' own modes less a saddle's lowest, with those under 50 cm⁻¹ raised to that, and ideal gases with their full entropy. There's no tunnelling, and equivalent paths count once. Diffusion and a molecule's landing in its adsorbed state are assumed to have no barrier. An atom joins or leaves a solid, with no barrier, as a bare adatom. On a flat face a lone one usually lies well above the solid, so the last ligand may leave more easily at a real step or island. A metal atom can also do so with one of the face's O, as at a kink, and in a further run with one halogen. Either can give etching, which may or may not be real. Where DFT's layers of a compound film's own elements, or of Al or Zn, gather into islands, atoms also pass straight between those and the solids, which can speed etching as well as growth, though a step's values are a lone adatom's. Other atoms first have to leave theirs.", "simulation": "Our own mean-field rate equations, with 15 sites a nm² and nothing fitted to measurements, ran from the clean face for up to 100 cycles. Residues can go on building up for thousands, so even a growth that isn't marked as still changing may later fall, or stop. By-products never return, one with a metal, Si or B but no C or H leaves no faster than its vapour pressure in that functional allows (where it isn't also a reactant, and the calculated solids and 100 Pa of O2 can make it up; RPBE's is often many powers of ten above the others', and can give false etching), and the face keeps its structure. In a cycle, residues stay on top and block the face, and a solid that their chemical potentials favour is only noted. The precursor was also run by itself, on the steps that all its cycles on this face share, and once more with its metal's carbides, nitrides, oxides and phosphides free to grow and one atomic layer of the film within reach. Any carbon of its own can also become graphite, with no barrier, in a third such run, and in no other. In those three its own O, and its N except on a nitride, are crowded as its other fragments are. No other solid has a surface of its own, so the model can miss the growth of an oxide that ends a real window. The cycles ended sooner only where they repeated exactly, or were very slow to integrate. Any others are marked as still changing if their deposit varied by over 5% plus 0.005 atoms a nm² in the last 30, unless they swing. A swing's mean can depend on the time steps. The metal and each calculated compound of the film's two elements can grow, with no barrier to nucleation or to mixing, though a bare metal atom reaches a compound only through its pure solid, and one atomic layer of the earlier film can react in each cycle, or in the whole of a reactant's run by itself. Many windows rest on that depth. Si or B that nothing takes up stays adsorbed, so its dose limits itself by assumption. Bare foreign adatoms that are under 1e-20 a site name no solid, unless the face also holds islands of them, or bare carbon chains.", "crowding": "A fragment's binding weakens as in DFT's layers of it, or of one with the same two or more atoms other than H, and steeply beyond the densest, which a small cell can make too sharp for a large ligand. Any other, and NH3, is raised by the layer's spreading pressure times its van der Waals footprint, and if it's volatile by at most its binding. Any attraction in DFT's layers is left out, unless single atoms gather into islands. A gas with a calculated vapour pressure counts as volatile above 1e-4 Pa, a sharp switch that can itself start or stop the growth. Only this cycle's own layers lend their curves, so another cycle on this face may crowd the same fragment differently. A molecule that may lie on top of the layer takes almost no room, so one that evaporates slowly can pile up past a layer. A metal complex's saddle is raised as its reactants are, and any other by the mean of its two sides. There are no hydrogen bonds between unlike species, so NH3 and H2O are hindered too much. In 5678 of our rev-vdW-DF2 calculations of a fragment or a saddle in a layer of another, made after this rule was chosen, the mean rise was 0.52 eV, and 0.80 eV by this rule, whose mean error was 0.50 eV (77% of the rises' mean size). 40% of those layers were of O, CO, Cl or F, and 75% on pure metals. A full layer can jam, since a step's products need their whole size in it, which can give a false lack of growth. Growth can be very sensitive to those sizes: making one residue 7% smaller cut one cycle's a hundredfold, and giving fragments that differ only in H their own sizes, in place of one, moved some onsets by over 200 K, in several functionals alike. The model also assumes that H crowds only H, that bare metal atoms crowd only each other, that a co-reactant's own O, N, halogen, Si, B, Al or Zn species crowd only each other (but for O beside a halide or oxide precursor), and that all the rest crowd each other. In DFT's layers those groups do crowd each other. The assumption stands in for a real layer's defects and for reactions on top of it, so the groups' amounts can add up to more than a real face holds. One further run has a single group. Where a layer was calculated in two cells, and its lone fragment binds more strongly in the wider one than in the narrower, that gain is left out, as is any smaller repulsion."}, "checks_against_measurements": ["This model missed our pass mark against published processes (70% of each outcome right, and temperatures within 50 K, better than guessing their median and 75% in order). So did an earlier version, whose cases guided its changes. It ran at its own doses, on flat faces, and is fitted to no case, but wasn't built blind to any. Growth counted, self-limited or not, at any temperature that the paper tried, unless one foreign solid stayed favoured. The figures are rev-vdW-DF2's. Its new cases are too few for a pass. Of 6 processes that grew the metal, it grew it in 3, but all of those are just old cases with one more dose. In 6 that grew an oxide or a nitride, it grew no metal, but nothing else either. For 7 precursors, its temperatures of decomposition were a mean 219 K from the published ones (42% of the absolute temperature; +162 K with its sign), or 120 K (23%; +40 K) if their carbon can become graphite, against 85 K for guessing their median. Many of the published ones are only upper bounds, and one is disputed. On the old cases, which are no test of the changes, it grew the metal in 19 of the 24 that did (RPBE in 4, and rev-vdW-DF2 in 2 if every adsorbate crowds every other), and wrongly in 3 of the 11 that didn't. It was off by 78 K (16%; +58 K) in 18 lowest reported temperatures of growth, against 47 K for guessing, and by 267 K (50%; +255 K) in 8 of decomposition, or 126 K (24%; +37 K) with graphite, against 86 K. Temperatures outside 50 to 650 °C count as those ends, and without graphite 9 of the 15 precursors didn't decompose below 650 °C. Most of the processes that grew the metal burn the ligands of Ru, Rh or Ir, and none confirms the model's growth from a chloride, or of a silicide or an aluminide.", "Against the tabulated enthalpies of 26 whole reactions of 12 precursors (halides, carbonyls and RuO₄), for each molecule of precursor, the mean absolute error was 1.57 eV (47% of the mean size) in rev-vdW-DF2, 1.59 (47%) in r²SCAN+rVV10, 1.94 (57%) in optB88-vdW and 1.76 (52%) in RPBE. Every one was too far uphill in every method, so the methods' spread doesn't show this error. VASP repeated three of them in all but RPBE, and was a further 0.05 to 0.36 eV uphill (2% to 13% of the error). In rev-vdW-DF2, 93 differences between them of over 0.3 eV (5.1 on average) were 15% off, and 95% had the right sign. So rev-vdW-DF2 missed our pass mark (0.5 eV and 15%). For 3 that burn two precursors' ligands, the mean absolute error was 5.53 eV (8.9% of the mean size) in rev-vdW-DF2, 4.46 (7.1%) in r²SCAN+rVV10, 5.67 (9.1%) in optB88-vdW and 4.88 (7.8%) in RPBE. So rev-vdW-DF2 missed our pass mark (the same).", "Against 15 barriers of small molecules on Ru, Rh, Ir and NiAl, derived from measurements (three are those of functionals that match molecular beams, one of them RPBE), the mean absolute error was 0.41 eV (46% of the mean size) in rev-vdW-DF2, 0.50 (55%) in r²SCAN+rVV10, 0.35 (39%) in optB88-vdW and 0.16 (18%) in RPBE. On average rev-vdW-DF2 put the 7 from the gas 0.56 eV (77%) too low, the 5 splittings on the surface 0.29 eV (31%) too low and the 3 recombinations 0.28 eV (22%) too high. In rev-vdW-DF2, 29 differences between them of over 0.2 eV (0.87 on average) were 58% off, and 86% had the right sign. So rev-vdW-DF2 missed our pass mark (0.2 eV and 25%, with differences under 50% off and 85% right in sign). RPBE met it. Trends between faces are barely tested. No measured case had a halogen, a precursor or a large ligand, or was on Mo or a silicide.", "Against 9 binding energies of H, O and small molecules on Ru, Rh and Ir, derived from measurements, the mean absolute error was 0.33 eV (29% of the mean size) in rev-vdW-DF2, 0.49 (43%) in r²SCAN+rVV10, 0.33 (29%) in optB88-vdW and 0.29 (25%) in RPBE. In rev-vdW-DF2, all of them were too strong. RPBE's error is mostly that of NH₃ and two alkanes, which it binds too weakly or not at all. In rev-vdW-DF2, 7 differences between them of over 0.2 eV (0.61 on average) were 25% off, and 100% had the right sign. So rev-vdW-DF2 missed our pass mark (0.2 eV and 25%, with differences under 50% off and 85% right in sign). Trends between faces are barely tested. No measured case had a halogen, a precursor or a large ligand, or was on Mo or a compound."], "this_network": {"fragments": 80, "steps": {"with a saddle": 96, "with no saddle on their lowest proposed path": 6, "with an estimated top": 3, "dropped, since a fragment of theirs falls apart by itself": 1}, "layers": 12}, "how_steps_are_given": "Each functional's list is the reaction energy and the barrier (electronic, in eV), and log10 of the rate constant per second at 200, 300 and 400 °C. All are for the bare face, and count from reactants that lie apart, so crowding changes them. A rate is the constant times each reactant's coverage, and a landing's is for one site at its dose's pressure. The bonds and the prefactor are rev-vdW-DF2's, and the prefactor goes with the electronic barrier at 300 °C. The lists of fastest steps rank only scissions, chosen transfers and desorption, and not additions or most other reverse steps, which may be faster.", "cycle": {"simulation": "rev-vdW-DF2's at 150 °C", "outcome": "unlimited growth, off the film's composition", "its last cycle's balance for each Ni atom, to two figures, without traces but with side reactions, which an endless supply of gas can make huge": "0.038 Ni2Si(s) + Ni(EtCp)2(g) → 0.97 Ni(s) + 2 cyclo[C(CHCH3)CHCHCHCH](g) + 0.98 H2(g)", "route": "One closed route along that cycle's net flows, for one unit of Ni. Others run beside it, so its net reaction needn't be the balance. On balance this route takes up no SiH2I2.", "net": {"reaction": "Ni(EtCp)2(g) → Ni(s) + 2 cyclo[C(CHCH3)CHCHCHCH](g) + H2(g)", "electronic energy, and free energy at 200, 300 and 400 °C with each gas at 1 bar, in eV": {"rev-vdW-DF2": [1.43, -0.26, -0.55, -0.84], "r²SCAN+rVV10": [2.06, 0.37, 0.08, -0.21], "optB88-vdW": [1.38, -0.32, -0.61, -0.9], "RPBE": [1.06, -0.63, -0.93, -1.22]}, "agreement": "The functionals disagree on the sign at 300 °C, where they differ by up to 1.01 eV, or 186% of its mean size.", "by_other_methods": {"about": "Enthalpy at 298 K, partly from measurement. The gases and the solid's free atoms are in each method, in Gaussians, with rev-vdW-DF2's vibrations. The atoms condense by their elements' measured enthalpies of sublimation (CRC Handbook, 2000), and a compound forms from its elements in rev-vdW-DF2. It has no spin–orbit coupling, whose lowering of a heavy atom would put deposition further downhill. No rate or simulation uses it. Against the tabulated enthalpies of 12 reductions of gaseous halides and oxides by H₂, the mean absolute error was 0.46 eV (20% of the mean size) in ωB97M-V, 0.55 (23%) in ωB97M(2) and 0.35 (15%) in CCSD(T). So ωB97M-V missed our pass mark (0.5 eV and 15%). On the 26 reactions by which the slabs' methods were checked, the mean absolute error was 0.72 eV (21% of the mean size) in ωB97M-V, 0.85 (25%) in ωB97M(2) and 0.32 (9.4%) in CCSD(T). On the 3 that burn ligands, the mean absolute error was 1.68 eV (2.7% of the mean size) in ωB97M-V, 1.68 (2.7%) in ωB97M(2) and 0.32 (2.1%) in CCSD(T) (on the 1 that gave a value). No scored case had Rh or Ir. The double hybrid ωB97M(2) can break down on Ni and Co complexes: it gives 4.0 eV for Ni(CO)4 → Ni + 4 CO, over twice CCSD(T)'s 1.9. No scored case had Co.", "enthalpy_at_25_°C_eV": {"ωB97M-V": 1.56, "ωB97M(2)": 2.49}}}, "doses": [{"dose": "Ni(EtCp)2", "sum": "Ni(EtCp)2(g) → Ni(s) + 2 cyclo[C(CHCH3)CHCHCHCH](g) + H2(g)", "steps": [{"step": "Ni(EtCp)2(g) → Ni(EtCp)2*", "rev-vdW-DF2": [-1.56, 0.0, 3.7, 3.7, 3.6], "r²SCAN+rVV10": [-1.45, 0.0, 3.7, 3.7, 3.6], "optB88-vdW": [-1.65, 0.0, 3.7, 3.7, 3.6], "RPBE": [-0.11, 0.0, -3.0, -3.0, -2.9]}, {"step": "Ni(EtCp)2* → Ni(cyclo[C(CHCH3)CHCHCHCH])(EtCp)* + H*", "rev-vdW-DF2": [-1.51, 0.62, 8.2, 9.0, 9.7], "r²SCAN+rVV10": [-1.64, 0.68, 7.5, 8.5, 9.2], "optB88-vdW": [-1.59, 0.62, 8.1, 9.0, 9.7], "RPBE": [0.62, 8.2, 9.1, 9.7], "bonds_at_the_saddle": "C–H 1.62 Å", "log10_prefactor": 14.5}, {"step": "Ni(cyclo[C(CHCH3)CHCHCHCH])(EtCp)* → Ni(EtCp)* + cyclo[C(CHCH3)CHCHCHCH]*", "rev-vdW-DF2": [-0.72, 0.05, 12.0, 12.1, 12.2], "r²SCAN+rVV10": [-0.71, 0.05, 12.0, 12.1, 12.2], "optB88-vdW": [-0.6, 0.04, 12.1, 12.2, 12.3], "RPBE": [-0.84, 0.02, 12.4, 12.4, 12.4], "bonds_at_the_saddle": "Ni–C 2.87 Å", "log10_prefactor": 12.5}, {"step": "Ni(EtCp)* → Ni(cyclo[C(CHCH3)CHCHCHCH])* + H*", "rev-vdW-DF2": [-0.09, 0.93, 5.0, 6.5, 7.6], "r²SCAN+rVV10": [-0.2, 0.99, 4.4, 6.0, 7.2], "optB88-vdW": [-0.13, 0.92, 5.1, 6.6, 7.7], "RPBE": [0.06, 0.94, 4.9, 6.4, 7.5], "bonds_at_the_saddle": "C–H 1.63 Å", "log10_prefactor": 14.7}, {"step": "Ni(cyclo[C(CHCH3)CHCHCHCH])* → Ni* + cyclo[C(CHCH3)CHCHCHCH]*", "rev-vdW-DF2": [0.05, 0.06, 11.7, 11.8, 11.9], "r²SCAN+rVV10": [0.06, 0.09, 11.4, 11.6, 11.7], "optB88-vdW": [0.06, 0.07, 11.7, 11.8, 11.9], "RPBE": [0.02, 0.07, 11.6, 11.7, 11.8], "bonds_at_the_saddle": "Ni–C 2.65 Å", "log10_prefactor": 12.4}, {"step": "cyclo[C(CHCH3)CHCHCHCH]* → cyclo[C(CHCH3)CHCHCHCH](g)", "times": "2", "rev-vdW-DF2": [2.21, 2.21, -4.0, 0.0, 2.8], "r²SCAN+rVV10": [2.45, 2.45, -6.5, -2.1, 1.0], "optB88-vdW": [2.22, 2.22, -4.1, -0.1, 2.7], "RPBE": [0.88, 0.88, 10.2, 11.7, 12.7], "log10_prefactor": 19.4}, {"step": "2 H* → H2*", "rev-vdW-DF2": [0.52, 1.32, 0.0, 2.3, 3.9], "r²SCAN+rVV10": [0.79, 1.58, -2.8, 0.0, 1.9], "optB88-vdW": [0.54, 1.36, -0.5, 1.9, 3.5], "RPBE": [0.45, 1.36, -0.5, 1.9, 3.5], "bonds_at_the_saddle": "H–H 1.08 Å", "log10_prefactor": 13.9}, {"step": "H2* → H2(g)", "rev-vdW-DF2": [0.05, 0.05, 11.3, 11.2, 11.1], "r²SCAN+rVV10": [0.04, 0.04, 11.4, 11.3, 11.2], "optB88-vdW": [0.06, 0.06, 11.1, 11.1, 11.0], "RPBE": [-0.02, 0.0, 12.0, 11.8, 11.6], "log10_prefactor": 11.6}, {"step": "Ni* → Ni(s)", "reaction_energy_eV": {"rev-vdW-DF2": 0.28, "r²SCAN+rVV10": 0.28, "optB88-vdW": 0.23, "RPBE": 0.4}}]}]}, "competing_reactions": {"fastest_steps_of_each_reactant_and_ligand": {"Ni(EtCp)2*": [{"step": "Ni(EtCp)2* → Ni(cyclo[C(CHCH3)CHCHCHCH])(EtCp)* + H*", "values": "as above"}, {"step": "Ni(EtCp)2* → Ni(EtCp)2(g)", "rev-vdW-DF2": [1.56, 1.56, 4.3, 7.1, 8.9], "r²SCAN+rVV10": [1.45, 1.45, 5.4, 8.0, 9.7], "optB88-vdW": [1.65, 1.65, 3.4, 6.2, 8.2], "RPBE": [0.11, 0.11, 13.0, 13.1, 13.1], "log10_prefactor": 20.7}, {"step": "Ni(EtCp)2* → Ni(EtCp)* + (EtCp)*", "note": "Its top isn't a converged saddle, but is held where a learned potential's was.", "rev-vdW-DF2": [-1.87, 0.8, 5.4, 6.8, 7.8], "r²SCAN+rVV10": [-1.85, 0.81, 5.2, 6.7, 7.7], "optB88-vdW": [-1.85, 0.73, 6.1, 7.3, 8.3], "RPBE": [-1.41, 0.77, 5.6, 7.0, 7.9], "log10_prefactor": 13.8}], "SiH2I2*": [{"step": "SiH2I2* → SiH2I2(g)", "rev-vdW-DF2": [0.54, 0.54, 11.7, 12.5, 13.0], "r²SCAN+rVV10": [0.54, 0.54, 11.6, 12.5, 13.0], "optB88-vdW": [0.65, 0.65, 10.5, 11.5, 12.2], "RPBE": [-0.25, 0.0, 13.0, 13.1, 13.1], "log10_prefactor": 17.2}, {"step": "SiH2I2* → SiH2I* + I*", "rev-vdW-DF2": [-1.08, 0.24, 10.2, 10.7, 10.9], "r²SCAN+rVV10": [-1.23, 0.31, 9.5, 10.0, 10.4], "optB88-vdW": [-1.07, 0.26, 10.0, 10.4, 10.8], "RPBE": [-0.99, 0.41, 8.4, 9.1, 9.6], "bonds_at_the_saddle": "I–Si 2.54 Å", "log10_prefactor": 12.8}, {"step": "SiH2I2* → SiHI2* + H*", "rev-vdW-DF2": [-0.88, 7.0, 8.0, 8.8], "r²SCAN+rVV10": [-1.07, 0.77, 5.9, 7.1, 8.0], "optB88-vdW": [-0.87, 0.71, 6.5, 7.7, 8.5], "RPBE": [-0.78, 0.76, 6.1, 7.3, 8.2], "bonds_at_the_saddle": "Si–H 1.99 Å", "log10_prefactor": 13.9}], "(EtCp)*": [{"step": "(EtCp)* → cyclo[C(CHCH3)CHCHCHCH]* + H*", "rev-vdW-DF2": [-0.36, 0.75, 5.7, 6.8, 7.6], "r²SCAN+rVV10": [-0.5, 0.72, 5.9, 7.0, 7.8], "optB88-vdW": [-0.33, 0.8, 5.1, 6.3, 7.2], "RPBE": [-0.09, 0.98, 3.2, 4.7, 5.9], "bonds_at_the_saddle": "C–H 1.56 Å", "log10_prefactor": 13.3}]}, "the_precursor_alone": {"about": "One dose and purge of the precursor on the clean face at 400 °C, in rev-vdW-DF2's simulation.", "gases_given_off_less_taken_up_per_nm2": {"cyclo[C(CHCH3)CHCHCHCH](g)": 1600, "Ni(EtCp)2(g)": -820, "H2(g)": 770, "EtCpH(g)": 52, "cyclo[C(CH2CH3)CH2CH2CH2CH](g)": 0.013}, "left_on_each_nm2": {"Ni*": 16, "cyclo[C(CHCH)CCCHCH]*": 0.065}, "one_of_its_routes": "Ni(EtCp)2(g) → Ni(s) + 2 cyclo[C(CHCH3)CHCHCHCH](g) + H2(g)", "steps": [{"step": "Ni(EtCp)2(g) → Ni(EtCp)2*", "values": "as above"}, {"step": "Ni(EtCp)2* → Ni(cyclo[C(CHCH3)CHCHCHCH])(EtCp)* + H*", "values": "as above"}, {"step": "Ni(cyclo[C(CHCH3)CHCHCHCH])(EtCp)* → Ni(EtCp)* + cyclo[C(CHCH3)CHCHCHCH]*", "values": "as above"}, {"step": "Ni(EtCp)* → Ni(cyclo[C(CHCH3)CHCHCHCH])* + H*", "values": "as above"}, {"step": "Ni(cyclo[C(CHCH3)CHCHCHCH])* → Ni* + cyclo[C(CHCH3)CHCHCHCH]*", "values": "as above"}, {"step": "cyclo[C(CHCH3)CHCHCHCH]* → cyclo[C(CHCH3)CHCHCHCH](g)", "times": "2", "values": "as above"}, {"step": "2 H* → H2*", "values": "as above"}, {"step": "H2* → H2(g)", "values": "as above"}, {"step": "Ni* → Ni(s)", "values": "as above"}]}, "by_thermodynamics": {"about": "Each reactant's most favourable overall reaction by itself or with the film, whatever its rate, among the calculated solids and this network's gases, by rev-vdW-DF2's free energy at 300 °C.", "Ni(EtCp)2": {"reaction": "15 NiSi2(s) + Ni(EtCp)2(g) → 16 NiSi(s) + 14 SiC(s) + 9 H2(g)", "electronic energy, and free energy at 200, 300 and 400 °C with each gas at 1 bar, in eV": {"rev-vdW-DF2": [-9.61, -14.82, -15.48, -16.17], "r²SCAN+rVV10": [-8.69, -13.9, -14.57, -15.25], "optB88-vdW": [-11.06, -16.27, -16.93, -17.62], "RPBE": [-4.65, -9.86, -10.52, -11.21]}, "agreement": "The functionals agree on the sign at 300 °C, where they differ by up to 6.41 eV, or 45% of its mean size."}, "SiH2I2": {"reaction": "SiH2I2(g) → 1/2 Si(s) + 1/2 SiI4(g) + H2(g)", "electronic energy, and free energy at 200, 300 and 400 °C with each gas at 1 bar, in eV": {"rev-vdW-DF2": [-0.11, -0.29, -0.32, -0.35], "r²SCAN+rVV10": [-0.06, -0.24, -0.27, -0.3], "optB88-vdW": [-0.1, -0.27, -0.3, -0.34], "RPBE": [0.06, -0.11, -0.14, -0.17]}, "agreement": "The functionals agree on the sign at 300 °C, where they differ by up to 0.18 eV, or 70% of its mean size."}}, "decomposition_in_the_gas": {"method": "Single points in Gaussian bases in our DFT code, on PBE0-D3(BJ) structures, for the single steps that a search with the learned potential OrbMol-v2 found likeliest. Saddles have transition-state theory's rates, and bonds that break without one a ceiling, from rejoining at every collision. The rates are for 10 Pa of the vapour in 100 Pa of N2, and are forward ones alone, so less is lost where the products rejoin. Surfaces, chains and routes of several steps aren't counted, and can be far faster. Against 5 measured rates of silanes' and aluminium alkyls' eliminations at high pressure, the rates were off by a mean factor of 18.1 in ωB97M-V, 19.8 in PBE0-D3(BJ) and 86.0 in r²SCAN-D4. As free-energy barriers, in ωB97M-V, 8 differences between them of over 0.2 eV (0.68 on average) were 29% off, and 100% had the right sign. So ωB97M-V missed our pass mark (tenfold, with differences under 50% off and 85% right in sign). No transition metal's rate was checked, nor the slowing at low pressure. These rates aren't in the simulation.", "Ni(EtCp)2": {"fastest_at_400_°C": "Ni(EtCp)2 → NiH(EtCp) + cyclo[C(CHCH3)CHCHCHCH]", "log10 of a ceiling on the calculated channels' forward rate per second at 200, 300 and 400 °C": {"ωB97M-V": [-12.8, -8.1, -4.6], "PBE0-D3(BJ)": [-11.4, -7.0, -3.7], "r²SCAN-D4": [-8.5, -4.0, -0.8], "ωB97M(2)": [-11.2, -6.0, -2.4]}}, "SiH2I2": {"fastest_at_400_°C": "SiH2I2 → SiHI + HI", "log10 of the calculated channels' forward rate per second at 200, 300 and 400 °C": {"ωB97M-V": [-13.2, -8.7, -5.7], "PBE0-D3(BJ)": [-14.2, -9.5, -6.2], "r²SCAN-D4": [-14.1, -9.3, -6.1], "ωB97M(2)": [-13.8, -9.3, -6.1], "CCSD(T)": [-13.5, -9.0, -5.8]}}}}, "simulated_growth": {"about": "Simulated every 25 °C. Growth is the metal's atoms a nm² in the last cycle, and counts from 0.15. It's unlimited, as in chemical vapour deposition, if it's over 30 or if a dose of the precursor by itself still deposits over a quarter as much after 200 to 1,900 s of it, on the shared steps, which lack any traps or routes that this cycle's add. That deposit may then still be changing, by tenfold or more. What one reactant deposits otherwise is named at about that share, and etching is a net loss of the metal. Such rates assume an endless supply of gas. Self-limited growth needn't be saturated, since the cycle may clear the residues that stop a reactant by itself. A window is where growth is self-limited, the metal's share of the deposit is within 9 at.% of the film's, the precursor doesn't go on depositing with its residues, and no foreign solid is named. One is named only if it's favoured at the end of every dose (in unlimited growth, of the precursor's), among the elements and the incomplete set of compounds, nearly all binary, that were calculated. The face also has to hold over one atom a nm² of each of its foreign elements, even if only in whole ligands, so a solid may be favoured within a window too. Of several, the one that gains most for each of its atoms is named, though another may be more stable. Where the cycles swing, and no solid passes that test in all of them, one that passes it in over half of them is named. Wherever growth passed those tests as self-limited, up to five cycles were also run with the precursor's dose 100 times as long, and likewise with that of any co-reactant with Al or Zn. The precursor's part of a deposit is its metal, and that co-reactant's is all the rest. Unless that part was then under 4.5 atoms a nm², or under 7.5 times the usual growth, whole runs followed with the dose 10 and 100 times as long, and one that swings gives its mean. A rise from one length to the next is steep if each usual dose's length adds over 0.15 atoms a nm², and over a quarter of the usual growth. Growth doesn't count as self-limited where that part passes 45 atoms a nm² (80 for the precursor on a metal, with a co-reactant of Si or B, or with one of Al or Zn where the precursor alone deposits under 0.15) with or after a steep rise, even if it then levels off. Where the hundredfold dose gave under 45, but over 13.5 and over 22.5 times the usual growth, a dose 1,000 times as long was run too, which counts only if its own rise is steep. All those runs start from the clean face, which a longer dose can poison sooner, so a rise can be missed. The amounts are given up to 400 °C, and not for the further runs. All four functionals put every checked deposition from a halide, a carbonyl or RuO4 too far uphill, by about half of its enthalpy's mean size, so a lack of growth, or etching, may be false even where they agree.", "doubt": "Any metal from the precursor by itself grows at this compound face's rates, though it would soon cover the face, so such growth may be false. The precursor's carbon has no sink in the model's main runs, so any that stays shuts the face, and limits the growth by assumption. A lack of deposition by the precursor alone, or a window's upper end, is therefore no sign that it's stable. In the other limit, if its carbon can also become graphite with no barrier, which may be too easy, the precursor alone first goes on depositing at 150 °C in rev-vdW-DF2. Only bare C atoms and chains become graphite, so any other fragments can jam the face, and delay that by over 100 K. At 100 °C in optB88-vdW, where no growth is given, Ni starts to deposit within 200 more cycles, though perhaps not as the pure film. A functional was run so long at one temperature at most, so growth may start late at others too. Near or below the simulated amounts of Ni*, DFT's layers rebuild the face or react, so their saturation is unsure, and a real face may go on reacting.", "rev-vdW-DF2": {"outcomes": {"50 to 125 °C": "no growth of NiSi2", "150 to 225 °C": "unlimited growth, off the film's composition", "250 to 350 °C": "unlimited growth, off the film's composition, with solid C favoured", "375 to 425 °C": "unlimited growth, off the film's composition", "450 to 650 °C": "unlimited growth, off the film's composition, with solid C favoured"}, "°C": [100, 150, 200, 250, 300, 350, 400], "Ni in a cycle": [0.065, 0.21, 2.0, 13, 68, 270, 750], "Si in a cycle": [0, 0, 0, 0, 0.0082, 0.06, 0.42], "Ni from the precursor alone, with no sink for its carbon": [0.02, 0.21, 2.0, 13, 68, 270, 760], "Ni from the precursor alone, if its residues can form solids, and its carbon graphite, with no barrier": [0.02, 0.21, 2.0, 13, 68, 270, 750], "earlier_cycles_that_did_grow_where_the_last_doesn't,_if_ten_or_more": {"125 °C": 44}, "C left in broken ligands by its first dose": [18, 17, 15, 14, 7.8, 2.4, 0.48], "at_125_°C_where_the_cycles_give_no_growth": {"left_on_each_nm2": {"Ni*": 9.5, "NiI*": 4.1, "H*": 2.7, "cyclo[C(CHCH3)CHCHCHCH]*": 2.2}, "most_limiting_step": "None was confirmed. Making 1/2 Ni(s) + Si* → 1/2 NiSi2(s) ten times faster both ways raises the growth a few cycles later from 0.0013 to 0.0034, the most of 14 tried that pile up no residue, but that gain fades. Over the last 20 of 200 more cycles the mean growth is 0.067 with that haste, and 0.067 without. No other step was followed so long."}}, "r²SCAN+rVV10": {"outcomes": {"50 to 250 °C": "no growth of NiSi2", "275 °C": "unlimited growth, off the film's composition", "300 to 475 °C": "unlimited growth, off the film's composition, with solid C favoured", "500 to 525 °C": "no growth of NiSi2, with solid SiC favoured", "550 to 650 °C": "unlimited growth, with solid SiC favoured"}, "°C": [100, 150, 200, 250, 300, 350, 400], "Ni in a cycle": [0, 0.018, 0, 0.15, 1.1, 6.2, 22], "Si in a cycle": [0, 0, 0, 0, 0, 0.0057, 0.024], "Ni from the precursor alone, with no sink for its carbon": [0, 0.0096, 0.02, 0.14, 1.1, 6.1, 22], "Ni from the precursor alone, if its residues can form solids, and its carbon graphite, with no barrier": [0, 0.0096, 0.02, 0.14, 1.1, 6.1, 22], "still_changing_in_the_last_cycle": "225 and 475 to 575 °C", "earlier_cycles_that_did_grow_where_the_last_doesn't,_if_ten_or_more": {"200 °C": 60, "225 °C": 21, "250 °C": 30}, "C left in broken ligands by its first dose": [18, 18, 18, 15, 11, 5.6, 5.2], "at_250_°C_where_the_cycles_give_no_growth": {"left_on_each_nm2": {"Ni*": 16, "NiI*": 4.4, "Ni(cyclo[C(CHCH3)CHCHCHCH])*": 2.0, "H*": 1.0}, "most_limiting_step": "cyclo[C(CHCH3)CHCHCHCH]* → cyclo[C(CHCH3)CHCHCHCH](g), in the dose and purge of Ni(EtCp)2. Its barrier on the bare face is 2.45 eV. Made ten times faster both ways, it raises the growth a few cycles later from 0.15 to 0.47, the most of 4 tried that pile up no residue. Over the last 20 of 200 more cycles the mean growth is 0.47 with that haste, and 0.14 without."}}, "optB88-vdW": {"outcomes": {"50 to 100 °C": "no growth of NiSi2", "125 to 225 °C": "unlimited growth, off the film's composition", "250 to 325 °C": "unlimited growth, off the film's composition, with solid C favoured", "350 to 500 °C": "unlimited growth, off the film's composition", "525 to 650 °C": "unlimited growth, off the film's composition, with solid C favoured"}, "°C": [100, 150, 200, 250, 300, 350, 400], "Ni in a cycle": [0, 0.92, 7.1, 44, 200, 730, 2000], "Si in a cycle": [0, 0, 0, 0, 0.016, 0.12, 0.84], "Ni from the precursor alone, with no sink for its carbon": [0.098, 0.92, 7.1, 44, 200, 740, 2000], "Ni from the precursor alone, if its residues can form solids, and its carbon graphite, with no barrier": [0.098, 0.92, 7.1, 44, 200, 740, 2000], "earlier_cycles_that_did_grow_where_the_last_doesn't,_if_ten_or_more": {"100 °C": 53}, "C left in broken ligands by its first dose": [24, 17, 13, 13, 7.0, 1.6, 0.19], "at_100_°C_where_the_cycles_give_no_growth": {"left_on_each_nm2": {"H*": 7.6, "Ni*": 5.3, "cyclo[C(CHCH3)CHCHCHCH]*": 3.3, "NiI*": 3.1}, "Ni in a cycle, as the mean of the last 20 of 200 more": 0.15, "most_limiting_step": "None was confirmed. Making 1/2 Ni(s) + Si* → 1/2 NiSi2(s) ten times faster both ways raises the growth a few cycles later from 0.0016 to 0.0042, the most of 8 tried that pile up no residue, but that gain fades. Over the last 20 of 200 more cycles the mean growth is 0.15 with that haste, and 0.15 without. No other step was followed so long."}}, "RPBE": {"outcomes": {"50 to 650 °C": "no growth of NiSi2"}, "°C": [100, 150, 200, 250, 300, 350, 400], "Ni in a cycle": [0, 0, 0, 0, 0, 0, 0], "Si in a cycle": [0, 0, 0, 0, 0, 0, 0], "Ni from the precursor alone, with no sink for its carbon": [0, 0, 0, 0, 0, 0, 0], "Ni from the precursor alone, if its residues can form solids, and its carbon graphite, with no barrier": [0, 0, 0, 0, 0, 0, 0], "C left in broken ligands by its first dose": [0, 0, 0, 0, 0, 0, 0], "at_400_°C_where_the_cycles_give_no_growth": {"left_on_each_nm2": {"Si*": 1.5}, "most_limiting_step": "Ni(EtCp)2* → Ni(cyclo[C(CHCH3)CHCHCHCH])(EtCp)* + H*, in the dose and purge of Ni(EtCp)2. Its barrier on the bare face is 0.62 eV. Made ten times faster both ways, it raises the growth a few cycles later from 1.2e-05 to 0.00012, the most of 20 tried that pile up no residue. Over the last 20 of 200 more cycles the mean growth is 0.00012 with that haste, and 1.2e-05 without."}}, "rev-vdW-DF2, if every adsorbate crowds every other": {"50 to 325 °C": "no growth of NiSi2", "350 to 425 °C": "self-limited growth, off the film's composition", "450 to 475 °C": "self-limited growth, off the film's composition; a dose converts or removes nearly all of the main solid within reach, so the amounts may depend on that assumed depth", "500 °C": "unlimited growth; a dose converts or removes nearly all of the main solid within reach, so the amounts may depend on that assumed depth", "525 to 650 °C": "no growth of NiSi2"}, "rev-vdW-DF2, if a metal atom can join or leave the film with one halogen, as at a kink": {"50 to 125 °C": "no growth of NiSi2", "150 to 225 °C": "unlimited growth, off the film's composition", "250 to 350 °C": "unlimited growth, off the film's composition, with solid C favoured", "375 to 425 °C": "unlimited growth, off the film's composition", "450 to 650 °C": "unlimited growth, off the film's composition, with solid C favoured"}}, "one_simulated_cycle": {"about": "Cycle 100 of rev-vdW-DF2's simulation at 150 °C, on each nm². Only the largest amounts are given.", "doses": [{"dose": "Ni(EtCp)2", "gases_given_off_less_taken_up": {"cyclo[C(CHCH3)CHCHCHCH](g)": 0.42, "Ni(EtCp)2(g)": -0.21, "H2(g)": 0.077}, "left_after_its_purge": {"Ni*": 16, "NiI*": 4.4, "Ni(cyclo[C(CHCH3)CHCHCHCH])*": 2.0, "H*": 1.9, "cyclo[C(CHCH3)CHCHCHCH]*": 0.071}, "change_in_solids": {"Ni(s)": 0.23}}, {"dose": "SiH2I2", "gases_given_off_less_taken_up": {"H2(g)": 0.13}, "left_after_its_purge": {"Ni*": 16, "NiI*": 4.4, "Ni(cyclo[C(CHCH3)CHCHCHCH])*": 2.0, "H*": 1.7}, "change_in_solids": {"Ni(s)": -0.021}}]}, "simulated_window_up_to_400_°C": {"rev-vdW-DF2": "none", "r²SCAN+rVV10": "none", "optB88-vdW": "none", "RPBE": "none", "agreement": "No functional has one.", "rev-vdW-DF2, if every adsorbate crowds every other": "none", "rev-vdW-DF2, if a metal atom can join or leave the film with one halogen, as at a kink": "none"}}